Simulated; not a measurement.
{"guest": "Ru", "face": "Al₃Sc(111)", "about": "Ru in place of Sc, from the face inwards. That bears on whether it gathers at the face of a growing film of Al3Sc, or is buried in it. The face was cut from the crystal with a = 4.09 Å, with Al and Sc outermost.", "method": "Plane-wave PAW DFT in VASP 6.6.1, with its usual datasets at 450 eV. rev-vdW-DF2 made the structures, from the proposals of the learned potential PET-MAD. RPBE, BEEF-vdW and r²SCAN+rVV10 are single points on those, with all lengths scaled to each one's own lattice. The face is an ideal one, in a small cell with no other defect, and energies are electronic unless they say otherwise. The slab is Al54Sc18, 12.0 Å thick with its lowest 24 atoms held, in a cell of 0.87 nm² by 25.3 Å. Its k-mesh is 2×2 shifted for structures and 4×4 shifted for energies, which are extrapolated from a Gaussian smearing of 0.2 eV, and have a dipole correction. The slab's runs have no spin, and each state was tested for a magnet from one start in rev-vdW-DF2. Against rev-vdW-DF2's, lengths are +1.1% in RPBE, +0.1% in BEEF-vdW, -0.3% in r²SCAN+rVV10. The guest is counted from solid Ru, and the atom that it replaces from solid Sc, which needn't be in equilibrium with this compound.", "search": "One Sc atom was replaced in each of 3 of its planes. At each site, PET-MAD relaxed 32 starts up to 1.5 Å off the site, and DFT the lowest one or two that stayed within 2.4 Å of it and left the other atoms on theirs. Any structure in which whole planes of the film had slid was set aside, even if lower, since these values are for the unfaulted film. The guest may be lower between the atoms, on top of the face, or where a neighbour has filled the site, none of which is sought here, and nor is any barrier.", "known_errors": ["Our check against measurements, mostly quoted ones, had only lone atoms in pure metals, with no halogen and only two on a lattice site. It added the interstitials' zero-point energies. For the deepest H's energy against the enthalpy of solution in the bulk, in 14 cases (H), rev-vdW-DF2 was off by a mean 0.11 eV (24% of their mean size), and by 21% in the changes between them, which met our mark. The first figure is 42% in RPBE, 52% in BEEF-vdW and 23% in r²SCAN+rVV10. For the face's state against the deepest, beside the enthalpy of segregation, in 15 cases (C, S, Si and H), rev-vdW-DF2 was off by a mean 0.29 eV (23% of their mean size), and by 56% in the changes between them, which missed our mark. The first figure is 25% in RPBE, 25% in BEEF-vdW and 30% in r²SCAN+rVV10. Those on a lattice site were off by 0.70 eV (50%) and 0.75 eV (79%), against measurements that we had marked beforehand as weak.", "In random samples, the differences between a case's states and tops moved by a mean 0.01 eV (1% of their mean size) and at most 0.10 eV, in 174 cases, with two more k-points each way in rev-vdW-DF2. Lone atoms' formation energies then moved by a mean 0.01 eV (1% of their mean size) and at most 0.14 eV, in 171 cases. The Bader charges' grid wasn't tested.", "Our DFT code, a second code with its own datasets, differed on the energies between states and tops by a mean 0.02 eV (1% of their mean size) and at most 0.14 eV, in 122 cases, and in r²SCAN+rVV10 by a mean 0.02 eV (1% of their mean size) and at most 0.15 eV, in 122 cases. It didn't repeat the formation energies.", "On lattice sites, a larger slab moved those differences in rev-vdW-DF2 by a mean 0.11 eV (13% of their mean size) and at most 0.53 eV, in 18 cases, and the formation energies by a mean 0.09 eV (5% of their mean size) and at most 0.59 eV, in 20 cases.", "Between the atoms, a larger slab moved those differences in rev-vdW-DF2 by a mean 0.08 eV (4% of their mean size) and at most 0.37 eV, in 9 cases, and the formation energies by a mean 0.05 eV (4% of their mean size) and at most 0.20 eV, in 9 cases.", "With three times the starts, on the same potential, 1 of 119 states and 1 of 15 tops were new or over 0.05 eV lower."], "sites": [{"site_under_the_outermost_atoms_Å": 0.2, "the_guest_lies": "in the site", "formation_energy_eV": {"rev-vdW-DF2": 0.5, "RPBE": 0.42, "BEEF-vdW": 0.31, "r²SCAN+rVV10": 0.41, "range": "0.19 eV, 46% of their mean size", "signs": "agree"}, "energy_over_that_at_4.9_Å_eV": {"rev-vdW-DF2": -1.12, "RPBE": -0.97, "BEEF-vdW": -1.11, "r²SCAN+rVV10": -1.25, "range": "0.28 eV, 25% of their mean size", "signs": "agree"}, "in_rev-vdW-DF2": {"move_off_the_site_Å": 0.42, "height_over_the_clean_face's_outermost_atoms_Å": -0.66, "nearest_neighbours_Å": {"Al": [2.53, 2.54, 2.54, 2.87, 2.87, 2.87, 2.88, 2.89, 2.89]}, "bader_charge_e": -2.22, "largest_move_of_a_film_atom_Å": 0.11, "it_and_its_neighbours_Å": "Ru 0.00 0.00 -0.66; Al -0.84 -1.44 -2.57; Al 1.68 0.01 -2.57; Al -0.83 1.46 -2.57; Al -0.01 -2.81 -0.10; Al -2.43 -1.41 -0.10; Al 2.44 -1.39 -0.07; Al -2.43 1.43 -0.07; Al 2.45 1.42 -0.10; Al 0.00 2.83 -0.10"}}, {"site_under_the_outermost_atoms_Å": 2.6, "the_guest_lies": "in the site", "formation_energy_eV": {"rev-vdW-DF2": 0.91, "RPBE": 0.7, "BEEF-vdW": 0.69, "r²SCAN+rVV10": 0.88, "range": "0.22 eV, 28% of their mean size", "signs": "agree"}, "energy_over_that_at_4.9_Å_eV": {"rev-vdW-DF2": -0.71, "RPBE": -0.69, "BEEF-vdW": -0.73, "r²SCAN+rVV10": -0.77, "range": "0.08 eV, 11% of their mean size", "signs": "agree"}, "in_rev-vdW-DF2": {"move_off_the_site_Å": 0.39, "height_over_the_clean_face's_outermost_atoms_Å": -2.98, "nearest_neighbours_Å": {"Al": [2.55, 2.59, 2.59, 2.78, 2.79, 2.82, 2.84, 2.89, 2.9]}, "bader_charge_e": -2.29, "largest_move_of_a_film_atom_Å": 0.22, "it_and_its_neighbours_Å": "Ru 0.00 0.00 -2.98; Al -0.81 -1.39 -4.96; Al 1.68 0.06 -4.94; Al -0.80 1.49 -4.94; Al 0.03 -2.75 -2.54; Al -2.41 -1.34 -2.54; Al 2.44 -1.34 -2.53; Al -2.40 1.46 -2.53; Al 2.45 1.47 -2.54; Al 0.04 2.87 -2.54"}}, {"site_under_the_outermost_atoms_Å": 4.9, "the_guest_lies": "in the site", "formation_energy_eV": {"rev-vdW-DF2": 1.62, "RPBE": 1.38, "BEEF-vdW": 1.41, "r²SCAN+rVV10": 1.65, "range": "0.27 eV, 18% of their mean size", "signs": "agree"}, "in_rev-vdW-DF2": {"move_off_the_site_Å": 0.46, "height_over_the_clean_face's_outermost_atoms_Å": -4.74, "nearest_neighbours_Å": {"Al": [2.55, 2.56, 2.57, 2.77, 2.77, 2.81, 2.83, 2.87, 2.89]}, "bader_charge_e": -2.34, "largest_move_of_a_film_atom_Å": 0.16, "it_and_its_neighbours_Å": "Ru 0.00 0.00 -4.74; Al -1.31 -0.01 -2.54; Al -2.12 1.42 -4.94; Al -2.12 -1.45 -4.94; Al 1.18 1.38 -2.65; Al 1.18 -1.40 -2.65; Al 0.40 2.77 -4.96; Al 0.40 -2.80 -4.96; Al -0.38 1.38 -7.23; Al -0.38 -1.41 -7.23"}}], "run_times": ["rev-vdW-DF2 single points on a crystal at several volumes in VASP, 3 runs (2 to 4 atoms): 370 to 442 s each on 16 vCPUs (AMD EPYC).", "RPBE single points on a crystal at several volumes in VASP, 3 runs (2 to 4 atoms): 30 to 56 s each on 16 vCPUs (AMD EPYC).", "BEEF-vdW single points on a crystal at several volumes in VASP, 3 runs (2 to 4 atoms): 384 to 589 s each on 16 vCPUs (AMD EPYC).", "r²SCAN+rVV10 single points on a crystal at several volumes in VASP, 3 runs (2 to 4 atoms): 132 to 231 s each on 16 vCPUs (AMD EPYC).", "a search with the learned potential PET-MAD, 4 runs (72 atoms): 57 to 92 s each on 16 vCPUs (AMD EPYC).", "rev-vdW-DF2 relaxation of a slab in VASP, with the learned potential PET-MAD choosing the steps, 5 runs (72 atoms): 397 to 812 s each on 16 vCPUs (AMD EPYC, Intel Xeon).", "rev-vdW-DF2 single point on a slab in VASP, with Bader's charges by critic2, 4 runs (72 atoms): 542 to 777 s each on 16 vCPUs (AMD EPYC, Intel Xeon).", "RPBE, BEEF-vdW and r²SCAN+rVV10 single points on a slab in VASP, 4 runs (72 atoms): 2,796 to 3,537 s each on 16 vCPUs (AMD EPYC, Intel Xeon).", "rev-vdW-DF2 test for spin in VASP, 4 runs (72 atoms): 769 to 1,081 s each on 16 vCPUs (AMD EPYC, Intel Xeon)."]}